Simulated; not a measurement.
{"formula": "Zn6Sb", "space_group": "P4/mmm", "property": "orbital make-up of the electronic states", "method": {"name": "r²SCAN, with Löwdin's projections of the states", "program": "our DFT code", "known_error": "In our tests on 61 crystals, our DFT code and VASP agreed within 0.05 eV on a centre and 1 point on a share nine times in ten, but another choice of orbitals often changes a share by 10 to 60% of itself, and typically moves a centre by 0.1 eV, or by 0.3 for an early metal's d and 0.7 for a metal's p."}, "notes": ["Our DFT code projects the states on free atoms' orbitals, made orthogonal by Löwdin's method, and our own script averages over energy, so counts and shares are approximate.", "A shell's centre is the mean energy of the middle 80% of its filled states, over all its element's atoms, and its marks are the means around their 10% and 90% points. Its count includes its share of the bonds, so a formally empty shell has one too.", "In our tests against measurement (in arXiv:1505.05245 and arXiv:2007.11150), r²SCAN put the d states of Zn and Cd 1.6 to 3.2 eV too high.", "Energies are from the Fermi level, and states are counted down to −17 eV. A shell may have gaps between its marks, so its centre is a mean and needn't be a level. Weight in a distant band can pull a mark far out, and the centre too.", "Densities of states are of both spins, and are converged to about 5%, except beside narrow peaks and in dips. Those at the Fermi level are averaged over about 0.1 eV, so beside a steep edge they take in its tail.", "These states are calculated without spin–orbit coupling, which would split Sb 5p."], "caution": "Some of these results are doubtful; see the notes after them.", "structure": {"cell": {"a": 3.991, "c": 7.62}, "sites": [["Zn", "1a", 0, 0, 0], ["Zn", "1c", 0.5, 0.5, 0], ["Zn", "4i", 0, 0.5, 0.236], ["Sb", "1b", 0, 0, 0.5]], "relaxed_in": "r²SCAN", "starting_structure": "a calculated one from the Alexandria database"}, "values": {"filled_shells": {"Zn 3d": {"electrons_per_atom": 10.0, "centre_eV": -7.78, "lower_mark_eV": -8.4, "upper_mark_eV": -7.3}, "Sb 5s": {"electrons_per_atom": 1.9, "centre_eV": -9.53, "lower_mark_eV": -11.3, "upper_mark_eV": -4.1}, "Sb 5p": {"electrons_per_atom": 4.4, "centre_eV": -3.25, "lower_mark_eV": -7.0, "upper_mark_eV": -0.8}}, "states_at_the_fermi_level_per_eV_per_atom": 0.32, "mean_states_per_eV_per_atom_in_ranges_from_the_fermi_level": {"−1.5 to 0 eV": 0.32, "−0.3 to 0 eV": 0.34, "0 to 0.3 eV": 0.27, "0 to 1.5 eV": 0.27}, "shares_at_the_fermi_level_percent": {"Sb 5p": 22, "Zn 3d": 2, "Sb 5s": 1, "the rest": 75}, "states_at_the_fermi_level_per_eV_per_atom_of_its_element": {"Zn 3d": 0.008, "Sb 5s": 0.021, "Sb 5p": 0.48}}, "ground_state": {"method": "r²SCAN", "program": "our DFT code", "energy_above_hull_meV_per_atom": 93, "magnetic_order": "none"}, "notes_on_the_results": {"notes": ["Within 1.5 eV of the Fermi level the density of states, per eV and atom and averaged over about 0.1 eV, is highest (0.35) at −0.25 eV. Within 1.5 eV of the Fermi level it is lowest (0.25) at +1.30 eV.", "The rest of the states lies in shells that aren't named, such as most elements' outer s, or in no orbital, as between the atoms. At the Fermi level it is so large that the named shells are a poor description. Most metals' empty p shells aren't projected on, so their neighbours' counts and shares take in part of that weight."]}, "run_times": {"this_property": ["Our DFT code, r²SCAN single point with density of states (7 atoms, 405 k-points, 2,601-point k-mesh for the density of states): 33 s on 4 vCPUs (AMD EPYC)."]}}